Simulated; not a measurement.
{"film": "amorphous In–Ga–Zn oxide (In:Ga:Zn = 2:3:1)", "defect": "two H in an oxygen vacancy", "series": "Pairs of H in oxygen vacancies in amorphous In–Ga–Zn oxide (In:Ga:Zn = 2:3:1), from site to site", "method": "Plane-wave PAW DFT in our DFT code, at the one k-point (¼, ¼, ¼) and at the film's own fixed lattice. r²SCAN found the structures, with the middle of a smooth cutoff at 330 eV in the searches and then at 540 eV. HSE06, DD-PBE0 and HISS are single points at those structures, at 510 eV. DD-PBE0 has 1/ε∞ = 0.282 of exact exchange, by the film's calculated ε∞, and HISS is a double range-separated hybrid. An even number of electrons was relaxed without spin, and then tested for a lower magnetic state in r²SCAN, but in the hybrids only at saddles with a narrow gap. \"HSE06, relaxed\" is no single point, but has each structure converged again in HSE06. At each charge DFT relaxed starting structures about the site, and for a full shell that stayed there a learned potential proposed more. The lowest form at the site was taken, which needn't be the lowest in the cell. Where hops were searched, it then settled, step by step, into any lower minimum that it reaches with its electrons kept, either over less than 0.2 eV or, if that minimum is no hop away, by a way no higher than its lowest hop. Values are for the settled form unless they say otherwise. At charge 0 only forms with both H on metals were searched, and others may lie lower. At +2, which was searched less widely, the pair is H₂, or one H on metal with a hydroxyl near it. A formation energy has the Fermi level at the conduction edge, counts O from ½O₂ and H from ½H₂ at rest, and has Kumagai and Oba's correction for a charge's images. A level (q/q′) is the Fermi level at which those charges tie. Levels are counted from the same method's conduction edge in the perfect cell, with its atoms at rest, so a negative one is in the gap and a positive one in the band. That edge is at Γ, from a 2×2×2 mesh. Electrons that spread over more than a quarter of the atoms are the band's, and give no value. Atoms' shares and charges, lengths and harmonic wavenumbers are r²SCAN's. A free energy adds the ideal gas and three modes for each atom that comes or goes, and no other change in the film's vibrations or edges. To see whether the glass itself had relaxed, each full shell's form was undone, with any missing O put back in the best of up to 25 holes. A form one hop away wasn't, and may include such a gain. It's the end of one of the lowest few hops, and others may end lower. In, Ga and Zn count as bonded to O within 2.65, 2.35 and 2.5 Å, and to H within 2.45, 2.2 and 2.25. A bond to O is broken or made if it passes that by 0.15 Å on both sides. Coordinates are in Å from the O, the vacant site, the H or the middle of two H.", "film's_making": "The film is modelled by 8 cubic, periodic and stoichiometric cells of 174 atoms, with no surface and no hydrogen of their own. A learned potential cooled each from a melt, at 10 K/ps from 1,900 to 700 K, at no pressure. r²SCAN relaxed the cells to zero pressure, though a cube keeps a shear stress of about 1 GPa, and aged them: it put a vacancy (neutral, and +2) or a proton at each O, or a hydride beside each metal atom, relaxed, undid that and relaxed again, and kept any form that was over 0.04 eV lower with no O–O or metal–metal bond. A wider search can still find lower ones. A sputtered or ALD film isn't made so, and its structure may differ.", "known_errors": "At 34 sites r²SCAN's search was repeated with twice the effort and another seed. Of their 60 forms, 49 kept their energy within 0.05 eV. Seven came out lower, by up to 0.4 eV (about 30% of r²SCAN's gap), and four higher, by up to 0.75. Forms in five compositions were relaxed again in cells eight times as large, in r²SCAN at the lower cutoff and with no new search. Some bare vacancies then gave their electrons to the band, and fell by 0.4 to 1.5 eV (30% of r²SCAN's gap or more), so the small cell can hold forms that a film wouldn't. They were all three neutral ones whose filled level lay within 0.3 eV of the conduction edge, three of 13 from there to 0.7, and seven of nine at +1 within 0.6, but none of 13 deeper forms. With electrons kept at the defect, 39 levels moved by 0.05 eV (root mean square; 4% of that gap), and 81 formation energies by 0.06, but 20 others, in which more than five atoms move over 0.5 Å, by 0.18 (15%). At the same structures, 16 r²SCAN levels differed in VASP by 0.04 eV, and 40 formation energies by 0.07 (root mean squares; 3 and 5% of the gap). From each method's conduction edge, 29 levels lay on average 0.57 eV higher in r²SCAN than in the RPA with G₀W₀'s edge, and 0.40 higher in HSE06 (19 and 14% of G₀W₀'s gap). DD-PBE0's and HISS's differed from the RPA's by 2 and 5% of it (root mean squares), though their gaps are 17% wider.", "lab_check": "We found no measured thermodynamic level or formation energy of this defect in an amorphous film, so those and their trends with composition are unchecked. HSE06's gap of amorphous InGaZnO₄ is 21% under measured ones, and DD-PBE0's and HISS's are 8 to 9% over.", "cell": {"atoms": "In24 Ga36 Zn12 O102", "side_Å": 13.03, "film's_density_g/cm³": 5.81}, "site": "cell 1, site 82 (In2GaZn), an O that was chosen at random, apart from its cell's others", "that_O_in_the_perfect_film": {"its_metals_(and_how_many_O_each_has)": "Ga at 1.86 Å (4 O), Zn at 2.05 Å (4 O), In at 2.10 Å (6 O), In at 2.30 Å (6 O)", "Bader_charge_e": -1.3, "electron's_potential_energy_over_the_mean_at_O_eV": 0.0, "atoms_within_3.5_Å_xyz": "O 0.00 0.00 0.00; Ga 1.21 0.43 1.34; Zn 1.20 -1.53 -0.64; In -1.99 -0.63 0.17; In -0.20 1.45 -1.78; O 2.48 -0.21 0.17; O -1.82 0.14 -1.86; O -1.26 -2.61 -0.32; O -1.87 -0.10 2.32; O -1.45 2.65 -0.27; O 1.02 2.11 1.96; O 1.22 -0.81 2.78; O 1.28 2.76 -1.15; O 0.75 -2.43 -2.30"}, "cell's_gap_eV": {"r²SCAN": 1.36, "HSE06": 2.52, "DD-PBE0": 3.54, "HISS": 3.45, "HSE06, relaxed": 2.57}, "calculated_static_permittivity_in_the_correction": 12.9, "charges": [{"charge": "+2", "starting_structures": "31, of which 1 went to another place or bonding", "hydrogen_is": "one H on metal and a hydroxyl", "hydrogen": [{"nearest_O_Å": 2.408, "its_metals": "Ga at 1.60 Å (3 O), In at 1.92 Å (5 O)", "other_H_Å": 3.932, "Bader_charge_e": -0.47}, {"nearest_O_Å": 0.977, "next_O_Å": 2.0, "between_those_O_Å": 2.93, "nearest_O's_metals": "In at 2.14 Å (5 O), In at 2.31 Å (6 O), In at 2.38 Å (6 O)", "other_H_Å": 3.932, "Bader_charge_e": 0.6}], "from_the_chosen_site_Å": 1.58, "film's_change": {"furthest_move": "O by 0.61 Å", "move_over_0.5_Å": "1 O"}, "H's_wavenumbers_cm⁻¹": [3505, 1983, 1018, 832, 678, 474], "formation_energy_eV": {"r²SCAN": 2.45, "HSE06": 2.76, "DD-PBE0": 3.64, "HISS": 3.75, "HSE06, relaxed": 2.81}, "of_which_the_images'_correction_in_r²SCAN_eV": 0.44, "to_add_for_a_free_energy_eV": {"for its O, against 0.2 bar of O₂": {"100 °C": -0.4}, "for its H, against 0.05 bar of H₂": {"100 °C": 0.75}, "note": "Those two gases can't be in equilibrium together. In H₂, water sets a far lower potential for O, which wasn't calculated."}}, {"charge": "+1", "starting_structures": "2, of which 1 trapped their charge elsewhere in the film and 1 gave electrons to the conduction band", "no_form": "r²SCAN found none here, and the hybrids weren't tried."}, {"charge": "0", "starting_structures": "39", "hydrogen_is": "two H on metals", "hydrogen": [{"nearest_O_Å": 2.654, "its_metals": "Ga at 1.62 Å (2 O), In at 2.08 Å (5 O), Zn at 2.25 Å (3 O)", "other_H_Å": 2.618, "Bader_charge_e": -0.48}, {"nearest_O_Å": 2.404, "its_metals": "Ga at 1.58 Å (2 O), In at 2.17 Å (5 O)", "other_H_Å": 2.618, "Bader_charge_e": -0.43}], "from_the_chosen_site_Å": 1.72, "film's_change": {"furthest_move": "O by 1.79 Å", "move_over_0.5_Å": "3 O", "bonds_broken": "2 In–O and 1 Ga–O", "bonds_made": "2 In–O"}, "atoms_within_3.5_Å_xyz": "Ga -0.25 0.37 0.80; H -1.23 -0.36 -0.27; H 1.23 0.36 0.27; Zn 0.00 -1.59 -1.69; O 0.40 0.14 -2.30; O -0.30 -0.88 2.21; O -0.73 2.05 1.30; In 2.36 0.55 -1.58; O 0.46 -3.06 -0.49; O 2.74 -1.15 1.36; Ga 1.45 -1.28 2.68; In -3.28 -0.39 -0.59; In -1.40 1.38 -2.76; O -0.24 2.84 -1.91", "H's_wavenumbers_cm⁻¹": [1861, 1678, 869, 785, 680, 609], "formation_energy_eV": {"r²SCAN": 3.99, "HSE06": 4.05, "DD-PBE0": 4.09, "HISS": 4.33, "HSE06, relaxed": 4.03}, "to_add_for_a_free_energy_eV": {"for its O, against 0.2 bar of O₂": {"100 °C": -0.4}, "for its H, against 0.05 bar of H₂": {"100 °C": 0.63}, "note": "Those two gases can't be in equilibrium together. In H₂, water sets a far lower potential for O, which wasn't calculated."}}], "level_(+2/0)_from_the_conduction_edge_eV": {"r²SCAN": 0.77, "HSE06": 0.65, "DD-PBE0": 0.22, "HISS": 0.29, "HSE06, relaxed": 0.61}, "stable_charge_at_the_conduction_edge,_before_any_hop": {"r²SCAN": "+2", "HSE06": "+2", "DD-PBE0": "+2", "HISS": "+2", "HSE06, relaxed": "+2"}, "those_methods_agree_on_it": true, "formation_energy_of_this_site's_vacancy_with_no_H,_before_any_settling_elsewhere,_by_charge_eV": {"+2": {"r²SCAN": 2.33, "HSE06": 2.6, "DD-PBE0": 3.54, "HISS": 3.73, "HSE06, relaxed": 2.62}, "0": {"r²SCAN": 3.43, "HSE06": 3.26, "DD-PBE0": 3.36, "HISS": 3.81, "HSE06, relaxed": 3.25}}, "energy_of_filling_it_from_H₂,_for_each_H,_with_electrons_at_the_conduction_edge_eV": {"from charge 0 to 0": {"r²SCAN": 0.28, "HSE06": 0.39, "DD-PBE0": 0.36, "HISS": 0.26, "HSE06, relaxed": 0.39}, "from charge +2 to 0": {"r²SCAN": 0.83, "HSE06": 0.72, "DD-PBE0": 0.27, "HISS": 0.3, "HSE06, relaxed": 0.7}}, "note_on_the_runs": "A run of rough relaxations has up to four, with the time of all and the steps of the longest.", "run_times": ["rough r²SCAN relaxations of a search, in our DFT code, 20 runs (174 to 175 atoms): 39 to 500 s each on 8 vCPUs (AMD EPYC).", "relaxations with a learned potential, and not DFT, 2 runs (175 atoms): 7 s each on one shared H100.", "rough r²SCAN relaxations of a search, in our DFT code, 9 runs (174 to 175 atoms): 120 to 3,946 s each on 4 vCPUs (AMD EPYC, Intel Xeon).", "r²SCAN relaxation and single point, in our DFT code, 2 runs (175 atoms): 200 to 682 s each on 8 vCPUs (AMD EPYC, Intel Xeon).", "single points in HSE06, DD-PBE0, HISS, with the search for lower states, in our DFT code, 2 runs (175 atoms): 43 to 44 s each on one H100.", "HSE06 relaxation and single point, in our DFT code, 2 runs (175 atoms): 28 to 32 s each on one H100.", "r²SCAN force constants by finite differences, in our DFT code, 3 runs (174 to 175 atoms): 170 to 1,303 s each on 8 vCPUs (AMD EPYC, Intel Xeon).", "the molecule O₂ in each method, in our DFT code (2 atoms): 42 s on one H200.", "the molecule H₂ in each method, in our DFT code (2 atoms): 59 s on one H200.", "rough r²SCAN relaxations of a search, in our DFT code (174 atoms): 13 s on one H200.", "r²SCAN relaxation and single point, in our DFT code (174 atoms): 17 s on one H200.", "single points in HSE06, DD-PBE0, HISS, with the search for lower states, in our DFT code (174 atoms): 57 s on one H200.", "HSE06 relaxation and single point, in our DFT code (174 atoms): 25 s on one H200.", "single points in r²SCAN, HSE06, DD-PBE0, HISS, with the search for lower states, in our DFT code (174 atoms): 138 s on one H200.", "single points in HSE06, with the search for lower states, in our DFT code (174 atoms): 40 s on one H200."]}